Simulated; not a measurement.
{"formula": "Cs4K2SbAs", "space_group": "P-6m2", "property": "orbital make-up of the electronic states", "method": {"name": "r²SCAN+rVV10, with Löwdin's projections of the states", "program": "our DFT code", "known_error": "In our tests on 61 crystals, our DFT code and VASP agreed within 0.05 eV on a centre and 1 point on a share nine times in ten, but another choice of orbitals often changes a share by 10 to 60% of itself, and typically moves a centre by 0.1 eV, or by 0.3 for an early metal's d and 0.7 for a metal's p."}, "notes": ["Our DFT code projects the states on free atoms' orbitals, made orthogonal by Löwdin's method, and our own script averages over energy, so counts and shares are approximate.", "A shell's centre is the mean energy of the middle 80% of its filled states, over all its element's atoms, and its marks are the means around their 10% and 90% points. Its count includes its share of the bonds, so a formally empty shell has one too.", "Energies are from the valence-band top, and states are counted down to −17 eV. A shell may have gaps between its marks, so its centre is a mean and needn't be a level. Weight in a distant band can pull a mark far out, and the centre too.", "The shares of the highest filled and the lowest empty state are means over any states that are degenerate with them. Those within 0.3 eV can differ, since a flatter band nearby can outweigh that state.", "The empty d shell of Cs isn't projected on, so the other atoms' shares take in part of that weight.", "These states are calculated without spin–orbit coupling, which would split Cs 5p and Sb 5p."], "caution": "Some of these results are doubtful; see the notes after them.", "structure": {"cell": {"a": 6.042, "c": 11.67}, "sites": [["Cs", "2g", 0, 0, 0.3389], ["Cs", "2h", "1/3", "2/3", 0.1714], ["K", "1e", "2/3", "1/3", 0], ["K", "1f", "2/3", "1/3", 0.5], ["Sb", "1a", 0, 0, 0], ["As", "1d", "1/3", "2/3", 0.5]], "relaxed_in": "r²SCAN+rVV10", "starting_structure": "a calculated one from the Open Quantum Materials Database"}, "values": {"filled_shells": {"Cs 5p": {"electrons_per_atom": 6.0, "centre_eV": -9.89, "lower_mark_eV": -10.4, "upper_mark_eV": -9.4}, "K 3p": {"electrons_per_atom": 6.0, "centre_eV": -14.94, "lower_mark_eV": -15.2, "upper_mark_eV": -14.8}, "Sb 5s": {"electrons_per_atom": 1.8, "centre_eV": -7.24, "lower_mark_eV": -7.5, "upper_mark_eV": -7.2}, "Sb 5p": {"electrons_per_atom": 4.8, "centre_eV": -0.44, "lower_mark_eV": -0.8, "upper_mark_eV": -0.1}, "As 4s": {"electrons_per_atom": 1.8, "centre_eV": -8.34, "lower_mark_eV": -8.9, "upper_mark_eV": -8.3}, "As 4p": {"electrons_per_atom": 4.7, "centre_eV": -0.32, "lower_mark_eV": -0.7, "upper_mark_eV": -0.1}}, "shares_within_0.3_eV_of_the_valence_band_top_percent": {"As 4p": 55, "Sb 5p": 32, "the rest": 13}, "shares_within_0.3_eV_of_the_conduction_band_bottom_percent": {"Sb 5s": 7, "As 4s": 7, "As 4p": 6, "Sb 5p": 5, "the rest": 75}, "shares_of_the_highest_filled_state_percent": {"As 4p": 53, "Sb 5p": 40, "the rest": 6}, "shares_of_the_lowest_empty_state_percent": {"Sb 5s": 9, "As 4s": 8, "the rest": 83}}, "ground_state": {"method": "r²SCAN+rVV10", "program": "our DFT code", "energy_above_hull_meV_per_atom": 13, "magnetic_order": "none"}, "notes_on_the_results": {"notes": ["The highest energy at which Cs 5p holds most of the states is −9.35 eV, and the next band begins 0.90 eV above that. The highest energy at which K 3p holds most of the states is −14.75 eV, and the next band begins 4.25 eV above that.", "The rest of the states lies in shells that aren't named, such as most elements' outer s, or in no orbital, as between the atoms. At the conduction-band bottom it is so large that the named shells are a poor description. Most metals' empty p shells aren't projected on, so their neighbours' counts and shares take in part of that weight.", "The remaining notes are on the crystal's structure and ground state.", "In r²SCAN+rVV10, a gap as narrow as this crystal's is often half the real one, or less."]}, "run_times": {"this_property": ["Our DFT code, r²SCAN+rVV10 single point with density of states (8 atoms, 108 k-points, 605-point k-mesh for the density of states): 31 s on 16 vCPUs (Intel Xeon)."]}}